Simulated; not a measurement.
{"formula": "Ba3TiSb3", "space_group": "Cmce", "property": "altermagnetism and spin splitting", "method": {"name": "r²SCAN+rVV10", "program": "dft", "known_error": "Its classing of a given order agreed with a second analysis for all 137 antiferromagnets in our tests, so it is as sure as the calculated order and structure."}, "notes": ["These values belong to the calculated collinear order, which may well not be the real one, and another order would have others.", "The values leave out spin–orbit coupling.", "The remaining notes are on the crystal's structure and ground state.", "Without a U, the gap in r²SCAN+rVV10 of a compound with moments on an open d shell can be several times too narrow.", "r²SCAN+rVV10 can choose the wrong magnetic order, or give one to a crystal that really has none."], "caution": "The crystal's structure or ground state is in some doubt; see the notes after the results.", "values": {"is_altermagnet": false, "largest_spin_moment_within_a_sphere_μB": 0.34, "best_other_order_less_best_altermagnet_meV_per_magnetic_atom": -9.7}, "structure": {"cell": {"a": 20.914, "b": 7.329, "c": 14.202}, "sites": [["Ba", "8f", 0, 0.1781, 0.1581], ["Ba", "16g", 0.1734, 0.1855, 0.8683], ["Ti", "8d", 0.4191, 0, 0], ["Sb", "8f", 0, 0.2232, 0.403], ["Sb", "16g", 0.1582, 0.1917, 0.6185]], "relaxed_in": "r²SCAN+rVV10", "starting_structure": "a calculated one from the Alexandria database"}, "ground_state": {"method": "r²SCAN+rVV10", "program": "dft", "energy_above_hull_meV_per_atom": 47, "magnetic_order": "antiferromagnetic", "kind_of_order_is_decided_in_this_method": false}, "notes_on_the_results": {"notes": ["In the calculated order, spins are opposed in all of the Ti–Ti pairs at 3.38 Å. The real crystal's pattern can be another.", "It isn't an altermagnet, since an inversion takes one spin's atoms to the other's, which makes the two spins' bands the same at every k-point. Of the orders that were searched, the best altermagnet lies 9.7 meV per Ti higher. That compares the best order of each sort on the structure and k-points of the search's rougher runs, and so leaves out what each gains by relaxing.", "The remaining notes are on the crystal's structure and ground state.", "The magnetic order is undecided, since the lowest states are too close to rank with confidence.", "Against the structure on which the magnetic orders were first compared, the lowest one's relaxation shifts atoms by up to 0.06 Å."]}}